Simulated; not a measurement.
{"formula": "Sr2Ir3In5", "space_group": "Cmc2_1", "property": "electric field gradients and quadrupole couplings", "method": {"name": "r²SCAN", "program": "dft", "known_error": "These runs use's own PAW data, which differ from the ground state's."}, "notes": ["The gradients are for atoms at rest. Vzz is the tensor's principal value of largest size. A coupling is the size of eQVzz/h, for the isotope's tabulated quadrupole moment Q (Stone, IAEA, INDC(NDS)-0833, 2021). A site's number counts its element's sites in the structure's order.", "Spin–orbit coupling is left out, which can move the gradients at and beside Ir and In. In our tests it moved some heavy elements' by next to nothing, and Bi's in Bi₂Se₃ by over half."], "caution": "Some of these results are doubtful; see the notes after them.", "structure": {"cell": {"a": 4.545, "b": 26.718, "c": 7.447}, "sites": [["Sr", "4a", 0, 0.0253, 0], ["Sr", "4a", 0, 0.3261, 0.0621], ["Ir", "4a", 0, 0.1095, 0.7489], ["Ir", "4a", 0, 0.2716, 0.5722], ["Ir", "4a", 0, 0.4505, 0.7861], ["In", "4a", 0, 0.0966, 0.3796], ["In", "4a", 0, 0.2068, 0.8678], ["In", "4a", 0, 0.2123, 0.271], ["In", "4a", 0, 0.3736, 0.5256], ["In", "4a", 0, 0.4484, 0.1693]], "relaxed_in": "r²SCAN", "starting_structure": "a calculated one from the Alexandria database"}, "values": {"sites": {"Sr1": {"Vzz_1e21_V_per_m2": 2.87, "asymmetry": 0.39, "isotope": "87Sr", "quadrupole_coupling_size_MHz": 21.2, "highest_NQR_line_MHz": 3.49}, "Sr2": {"Vzz_1e21_V_per_m2": 6.25, "asymmetry": 0.49, "isotope": "87Sr", "quadrupole_coupling_size_MHz": 46.1, "highest_NQR_line_MHz": 7.53}, "Ir1": {"Vzz_1e21_V_per_m2": 11.5, "asymmetry": 0.74, "Vzz_axis": "towards a neighbouring Sr", "isotope": "191Ir", "quadrupole_coupling_size_MHz": 228, "highest_NQR_line_MHz": 124}, "Ir2": {"Vzz_1e21_V_per_m2": -7.96, "asymmetry": 0.64, "Vzz_axis": "along a", "isotope": "191Ir", "quadrupole_coupling_size_MHz": 157, "highest_NQR_line_MHz": 83.7}, "Ir3": {"Vzz_1e21_V_per_m2": -10.0, "asymmetry": 0.39, "Vzz_axis": "at 64° to its shortest bond (to In)", "isotope": "191Ir", "quadrupole_coupling_size_MHz": 198, "highest_NQR_line_MHz": 101}, "In1": {"Vzz_1e21_V_per_m2": 14.5, "asymmetry": 0.26, "isotope": "115In", "quadrupole_coupling_size_MHz": 270, "highest_NQR_line_MHz": 44.7}, "In2": {"Vzz_1e21_V_per_m2": -5.63, "asymmetry": 0.89, "isotope": "115In", "quadrupole_coupling_size_MHz": 105, "highest_NQR_line_MHz": 16.3}, "In3": {"Vzz_1e21_V_per_m2": 13.9, "asymmetry": 0.14, "isotope": "115In", "quadrupole_coupling_size_MHz": 259, "highest_NQR_line_MHz": 43.1}, "In4": {"Vzz_1e21_V_per_m2": -15.7, "asymmetry": 0.48, "isotope": "115In", "quadrupole_coupling_size_MHz": 293, "highest_NQR_line_MHz": 47.9}, "In5": {"Vzz_1e21_V_per_m2": 6.17, "asymmetry": 0.76, "isotope": "115In", "quadrupole_coupling_size_MHz": 115, "highest_NQR_line_MHz": 18.3}}}, "ground_state": {"method": "r²SCAN", "program": "dft", "energy_above_hull_meV_per_atom": 60, "magnetic_order": "none"}, "notes_on_the_results": {"notes": ["By Löwdin's projections in the DFT code, Ir1's d orbitals hold 8.29 electrons, and dxy + dx²−y² − (dxz + dyz)/2 − dz² is −0.13, with z along the axis of Vzz; Ir2's d orbitals hold 8.26 electrons, and dxy + dx²−y² − (dxz + dyz)/2 − dz² is 0.00, with z along the axis of Vzz; Ir3's d orbitals hold 8.28 electrons, and dxy + dx²−y² − (dxz + dyz)/2 − dz² is +0.01, with z along the axis of Vzz. These counts move charge from anions to cations, so they compare only between sites with like neighbours, and to about 0.03 electron. A positive imbalance makes Vzz more positive, but uneven p orbitals, which aren't counted, often outweigh it.", "The gradient at Ir1, Ir2 and Ir3 is less sure than the known error says.", "At Sr1, Sr2, In1, In2, In3, In4 and In5, a coarser mesh of k-points may change the gradient by up to a quarter, or by 0.04 × 10²¹ V/m² where it is small.", "Where the asymmetry is near 1, Vzz's sign and axis say little."]}, "run_times": {"this_property": ["r²SCAN single point with electric field gradients (20 atoms, 450 k-points): 11 min on 4 vCPUs (Intel Xeon).", "r²SCAN single point with electric field gradients on a coarser k-mesh as a check (20 atoms, 288 k-points): 6.1 min on 4 vCPUs (Intel Xeon).", "r²SCAN single point (20 atoms, 288 k-points): 2.2 min on 16 vCPUs (Intel Xeon).", "Together these used 1.7 vCPU-hours."]}}